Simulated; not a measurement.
{"title": "On δ-ZnCl₂(100), one Zn atom takes 1 PMe₃", "sort": "ligand addition", "process": "A model of a step in thermal atomic layer etching. Materials and reagents are varied systematically, so this pair needn't be a known or workable etch.", "surface": "δ-ZnCl₂(100). The reacting atom is one of the top Zn atoms, chosen for its low coordination. It starts with 4 Cl as neighbours, of which no Cl is terminal.", "notation": "Each energy is that of its equation's right side less the left, so it's negative where energy is released. What isn't in square brackets is a gas. PMe₃ is trimethylphosphine.", "series": [{"series": "On chlorides, heavier halides and chlorinated surfaces, a metal atom takes 1 PMe₃", "what_changes": "the surface", "here": "δ-ZnCl₂(100)"}, {"series": "On δ-ZnCl₂(100), one Zn atom takes 1 of a neutral base", "what_changes": "the ligand", "here": "PMe₃"}, {"series": "On δ-ZnCl₂(100), one Zn atom takes one PMe₃ after another", "what_changes": "their number", "here": 1}], "method": {"slab": "The slab was cut from the crystal, at r²SCAN+rVV10's lattice, as a stoichiometric and nonpolar one whose ending the learned potential PET-MAD chose. Both its sides were relaxed in r²SCAN+rVV10 before its lowest atoms were held. For this record DFT relaxed all but the 25 held atoms of the slab's 72 (Zn₂₄Cl₄₈), in a periodic cell of 14.26 by 14.26 Å at 64° (1.82 nm²) that is 30 Å high.", "dft": "Plane-wave PAW DFT in our DFT code, with a cutoff of 570 eV (around which the plane waves fade out), the Γ point alone, Gaussian smearing of 0.02 eV and a dipole correction. Each gas is one molecule in a box, at the same cutoff. Structures were converged on r²SCAN+rVV10's own forces, to 0.03 eV/Å unless a doubt says otherwise, by our optimiser, in which a learned potential only chooses the next point. Each energy is then a single point with a search for lower electronic states, magnetic ones included. The values in HSE06-D3(BJ), rev-vdW-DF2, RPBE and ωB97M-V are such single points on r²SCAN+rVV10's structures, and not those methods' own minima or saddles. RPBE has no dispersion term, so can put a state that dispersion binds, as it does a large adsorbed molecule, far too high. The values on a finer k-mesh are single points on the same structures.", "search": "Each changed surface was searched with the potential PET-MAD-S 1.6, learned from r²SCAN without spin, with D3(BJ) added, in 144 to 960 relaxations from random starts, short hot dynamics, ligands placed anew and hops of anions. Only forms in which every ligand is whole and bonded to the reacting atom, and no other metal atom has moved by over 1.6 Å, were counted. Those counts include a deeper search, from new starts and with more moves of anions, for the surface without its Zn atom and 2 Cl. The vacancy was also searched without the limit on moves. Molecules' shapes and spins were searched with the learned potential OrbMol-v2. DFT relaxed the lowest one or few of each, and its own lowest is given. A lower form may exist.", "crystal": "The bulk crystal is ZnCl₂ in the space group Pna2_1, relaxed in r²SCAN+rVV10, with a 4×3×4 mesh of k-points."}, "known_errors": ["This sort of step hasn't been checked against measurements on surfaces.", "A search with twice the effort and another seed led DFT to a form of one of the changed surfaces over 0.1 eV lower in 11 of 46 repeated cases (by up to 1.33 eV). Those repeats were made without any deeper search. On halides, slabs with 1.5 to 2.1 times the atoms changed 12 cases' energies by 0.076 eV on average (2.1% of their mean size), and by at most 0.22. VASP, on the same structures and where it found the same total moments, changed 26 cases' energies by 0.035 eV on average (1.3% of their mean size), and by at most 0.18. A finer k-mesh changed 24 cases' energies by 0.007 eV on average (0.2% of their mean size), and by at most 0.08.", "With two or more ligands on the atom, one search alone can miss a far lower form. ", "Molecules and crystals passed our check of the changes between like cases, against measured or tabulated enthalpies, which include the vibrations that these energies lack. r²SCAN+rVV10's mean errors, with their shares of the enthalpies' mean size, were 0.17 eV (5%) for 19 sublimations of halides, 0.10 eV (9%) for 13 gaseous dimers and adducts, 0.31 eV (33%) for 9 gas reactions that each exchange two to four F for Cl (half of it from InF₃ alone) and 0.33 eV (35%) for 4 reactions that form gaseous acetylacetonates. In the first two groups its values mostly lie above the enthalpies. On r²SCAN+rVV10's structures the four shares were 4, 8, 50 and 52% in HSE06-D3(BJ); 11, 10, 39 and 46% in rev-vdW-DF2; 43, 42, 41 and 53% in RPBE; 4, 5, 35 and 24% in ωB97M-V.", "Energies are electronic ones, extrapolated to no smearing, with no zero-point, thermal or entropy terms and no spin–orbit coupling. They hold for this slab and coverage, and the slab's size wasn't varied for this case.", "These are differences between minima. No barrier was calculated, nor any decomposition of the ligands, and each gas is the one written molecule, though some would condense or form larger ones."], "values": [{"quantity": "energy to take up the last ligand", "definition": "[the starting surface] + PMe₃ → [the surface with 1 PMe₃ on its Zn atom]", "eV": {"r²SCAN+rVV10": -1.11, "HSE06-D3(BJ)": -1.15, "rev-vdW-DF2": -1.0, "RPBE": -0.26, "ωB97M-V": -1.06, "r²SCAN+rVV10 on a finer k-mesh": -1.1}, "agreement": "The 4 methods with dispersion agree on the sign, and span 0.15 eV, or 14% of r²SCAN+rVV10's value. RPBE, without dispersion, has the same sign as r²SCAN+rVV10."}, {"quantity": "energy for the atom to leave with its ligands", "definition": "[the surface with 1 PMe₃ on its Zn atom] → [the surface without its Zn atom and 2 Cl] + ZnCl₂(PMe₃)", "eV": {"r²SCAN+rVV10": 2.52, "HSE06-D3(BJ)": 2.63, "rev-vdW-DF2": 2.25, "RPBE": 0.7, "ωB97M-V": 2.55, "r²SCAN+rVV10 on a finer k-mesh": 2.5}, "agreement": "The 4 methods with dispersion agree on the sign, and span 0.38 eV, or 15% of r²SCAN+rVV10's value. RPBE, without dispersion, has the same sign as r²SCAN+rVV10."}, {"quantity": "energy for the atom to leave as its plain halide", "definition": "[the starting surface] → [the surface without its Zn atom and 2 Cl] + ZnCl₂", "eV": {"r²SCAN+rVV10": 2.59, "HSE06-D3(BJ)": 2.62, "rev-vdW-DF2": 2.22, "RPBE": 1.17, "ωB97M-V": 2.52, "r²SCAN+rVV10 on a finer k-mesh": 2.58}, "agreement": "The 4 methods with dispersion agree on the sign, and span 0.40 eV, or 15% of r²SCAN+rVV10's value. RPBE, without dispersion, has the same sign as r²SCAN+rVV10."}, {"quantity": "energy of the whole removal from this site", "definition": "[the starting surface] + PMe₃ → [the surface without its Zn atom and 2 Cl] + ZnCl₂(PMe₃)", "eV": {"r²SCAN+rVV10": 1.41, "HSE06-D3(BJ)": 1.48, "rev-vdW-DF2": 1.25, "RPBE": 0.44, "ωB97M-V": 1.49, "r²SCAN+rVV10 on a finer k-mesh": 1.4}, "agreement": "The 4 methods with dispersion agree on the sign, and span 0.24 eV, or 17% of r²SCAN+rVV10's value. RPBE, without dispersion, has the same sign as r²SCAN+rVV10."}, {"quantity": "energy of the vacancy's healing", "definition": "[the surface without its Zn atom and 2 Cl] → [the surface without its Zn atom and 2 Cl, with its other metal atoms free to change sites]", "eV": {"r²SCAN+rVV10": -0.78, "HSE06-D3(BJ)": -0.8, "rev-vdW-DF2": -0.72, "RPBE": -0.49, "ωB97M-V": -0.75, "r²SCAN+rVV10 on a finer k-mesh": -0.77}, "agreement": "The 4 methods with dispersion agree on the sign, and span 0.08 eV, or 10% of r²SCAN+rVV10's value. RPBE, without dispersion, has the same sign as r²SCAN+rVV10."}, {"quantity": "energy of the whole removal from the bulk crystal", "definition": "[one Zn atom's share of the bulk crystal] + PMe₃ → ZnCl₂(PMe₃)", "eV": {"r²SCAN+rVV10": 0.44, "HSE06-D3(BJ)": 0.48, "rev-vdW-DF2": 0.33, "RPBE": -0.29, "ωB97M-V": 0.54}, "agreement": "The 4 methods with dispersion agree on the sign, and span 0.21 eV, or 48% of r²SCAN+rVV10's value. RPBE, without dispersion, has the opposite sign to r²SCAN+rVV10."}], "notes": ["The energies of leaving and removal are to the vacancy at the atom's own site. Adding the energy of healing gives them once its neighbours have moved."], "states": {"about": "All of these are r²SCAN+rVV10's, unless a key names another method. An atom's number is its place in the cell, and a bonded neighbour is any atom within about 1.3 times the sum of the covalent radii. A slab's gap and edges are those of the whole thin slab at its k-points, surface states and underside included, so they aren't the material's own. Where a molecule has no bound empty level, its LUMO is a state of its box. The dipole is the whole cell's, and is positive where its positive end is on top. Numbers differ from state to state. Positions are those of the reacting atom, its ligands and their bonded neighbours, or of the atoms around a vacancy, with the vacuum along +z.", "each": [{"state": "the starting surface", "formula": "Zn₂₄Cl₄₈", "bonded_neighbours_Å": {"Zn21": "Cl45 2.27, Cl48 2.27, Cl63 2.29, Cl62 2.31"}, "bonds_that_tie_it_to_the_surface_Å": {"Zn21": [2.27, 2.27, 2.29, 2.31]}, "bader_charges_e": {"Zn21": 1.19}, "gap_eV": {"r²SCAN+rVV10": 3.82, "HSE06-D3(BJ)": 4.74}, "band_edges_from_the_vacuum_eV": {"r²SCAN+rVV10": {"highest_filled": -7.2, "lowest_empty": -3.38}, "HSE06-D3(BJ)": {"highest_filled": -7.83, "lowest_empty": -3.09}}, "dipole_e_Å": 0.49, "positions_Å": "Zn21 11.65 11.70 14.50; Cl45 13.78 12.43 14.23; Cl48 10.77 11.55 12.42; Cl62 10.35 13.33 15.52; Cl63 11.75 9.76 15.71"}, {"state": "the surface with 1 PMe₃ on its Zn atom", "formula": "Zn₂₄PC₃H₉Cl₄₈", "other_starts_relaxed_by_dft_lie_higher_by_eV": [0.0, 0.4], "bonded_neighbours_Å": {"Zn21": "P73 2.37, Cl48 2.38, Cl45 2.41, Cl62 2.48, Cl63 2.49"}, "bonds_that_tie_it_to_the_surface_Å": {"Zn21": [2.38, 2.41, 2.48, 2.49]}, "ligands'_bonds_to_metal_atoms_Å": ["PMe₃: P73–Zn21 2.37"], "rise_from_its_starting_place_Å": 0.59, "bader_charges_e": {"Zn21": 1.1, "P73": 1.79, "sum over the ligands": 0.31}, "gap_eV": {"r²SCAN+rVV10": 3.82, "HSE06-D3(BJ)": 4.65}, "band_edges_from_the_vacuum_eV": {"r²SCAN+rVV10": {"highest_filled": -6.36, "lowest_empty": -2.54}, "HSE06-D3(BJ)": {"highest_filled": -6.92, "lowest_empty": -2.26}}, "dipole_e_Å": 1.32, "positions_Å": "Zn21 11.83 11.89 15.09; Cl45 13.94 12.38 14.02; Cl48 10.86 11.74 12.92; Cl62 10.15 13.60 15.75; Cl63 11.53 9.50 15.74; P73 12.87 12.17 17.21; C74 14.31 11.09 17.39; C75 13.51 13.83 17.53; C76 11.80 11.80 18.62; H77 15.03 11.31 16.60; H78 14.79 11.25 18.36; H79 14.00 10.05 17.30; H80 12.69 14.56 17.49; H81 14.23 14.10 16.75; H82 13.99 13.87 18.50; H83 12.34 11.90 19.56; H84 10.95 12.48 18.62; H85 11.42 10.78 18.53"}, {"state": "PMe₃", "formula": "PC₃H₉", "bader_charges_e": {"P1": 1.6}}, {"state": "the surface without its Zn atom and 2 Cl", "formula": "Zn₂₃Cl₄₆", "other_starts_relaxed_by_dft_lie_higher_by_eV": [0.04, 0.05, 0.1, 0.15, 0.31], "bonded_neighbours_Å": {"Cl47": "Zn15 2.44, Zn20 2.44, Zn19 2.46", "Cl44": "Zn15 2.26, Zn16 2.30", "Zn15": "Cl40 2.25, Cl41 2.26, Cl44 2.26, Cl47 2.44", "Zn19": "Cl57 2.24, Cl51 2.25, Cl55 2.25, Cl47 2.46", "Zn16": "Cl39 2.25, Cl60 2.26, Cl44 2.30, Cl59 2.32", "Zn11": "Cl38 2.26, Cl45 2.29, Cl58 2.29, Cl35 2.30", "Cl60": "Zn16 2.26, Zn9 2.28", "Zn9": "Cl33 2.26, Cl60 2.28, Cl42 2.30, Cl56 2.31"}, "gap_eV": {"r²SCAN+rVV10": 3.77, "HSE06-D3(BJ)": 4.7}, "dipole_e_Å": 0.41, "positions_Å": "Zn9 18.07 11.44 13.93; Zn11 4.97 19.63 13.51; Zn15 12.40 14.30 13.36; Zn16 15.79 14.43 14.36; Zn19 8.75 14.84 13.84; Cl44 13.97 13.02 14.37; Cl47 10.38 13.01 13.81; Cl60 17.35 13.09 15.32"}, {"state": "ZnCl₂(PMe₃)", "formula": "ZnPC₃H₉Cl₂", "bonded_neighbours_Å": {"Zn1": "Cl3 2.13, Cl2 2.15, P4 2.35"}, "bader_charges_e": {"Zn1": 1.0, "Cl2": -0.65, "Cl3": -0.65, "P4": 1.77}, "homo_lumo_gap_eV": {"r²SCAN+rVV10": 5.07, "HSE06-D3(BJ)": 5.87}, "positions_Å": "Zn1 10.29 7.83 9.05; Cl2 11.81 8.46 7.66; Cl3 10.10 6.34 10.56; P4 8.46 9.26 8.67; C5 6.94 8.99 9.62; C6 8.92 10.99 8.99; C7 7.96 9.25 6.93; H8 7.17 9.04 10.69; H9 6.56 7.99 9.42; H10 6.18 9.72 9.37; H11 8.11 11.67 8.71; H12 9.15 11.12 10.05; H13 9.81 11.23 8.41; H14 8.83 9.44 6.31; H15 7.19 10.01 6.74; H16 7.56 8.27 6.67"}, {"state": "ZnCl₂", "formula": "ZnCl₂", "bonded_neighbours_Å": {"Zn1": "Cl3 2.05, Cl2 2.05"}, "bader_charges_e": {"Zn1": 1.09, "Cl3": -0.55}}, {"state": "the surface without its Zn atom and 2 Cl, with its other metal atoms free to change sites", "formula": "Zn₂₃Cl₄₆", "other_starts_relaxed_by_dft_lie_higher_by_eV": [0.44, 0.49], "bonded_neighbours_Å": {"Zn15": "Cl60 2.26, Cl59 2.27, Cl39 2.27, Cl40 2.28", "Cl60": "Zn20 2.25, Zn15 2.26", "Cl59": "Zn15 2.27, Zn19 2.27", "Zn20": "Cl60 2.25, Cl47 2.27, Cl49 2.27, Cl46 2.28", "Zn11": "Cl43 2.25, Cl45 2.27, Cl52 2.28, Cl56 2.31", "Cl45": "Zn10 2.27, Zn11 2.27", "Zn14": "Cl48 2.27, Cl38 2.28, Cl61 2.30, Cl58 2.31", "Zn10": "Cl51 2.25, Cl32 2.26, Cl45 2.27, Cl33 2.27"}, "gap_eV": {"r²SCAN+rVV10": 3.81, "HSE06-D3(BJ)": 4.74}, "dipole_e_Å": 0.57}]}, "run_times": ["r²SCAN+rVV10 relaxation in our DFT code, with the learned potential PET-MAD choosing the steps, 14 runs (69 to 85 atoms): 26 to 232 s each on 16 vCPUs (AMD EPYC, Intel Xeon).", "r²SCAN+rVV10 single point in our DFT code, with a search for lower electronic states, 18 runs (69 to 85 atoms): 45 to 367 s each on 16 vCPUs (AMD EPYC, AMD EPYC 9755, Intel Xeon, Intel Xeon 6975P-C).", "search for low forms with the learned potential PET-MAD and D3(BJ), 5 runs (69 to 85 atoms): 758 to 3,080 s each on 16 vCPUs (AMD EPYC, Intel Xeon).", "search for low forms with the learned potential PET-MAD and D3(BJ) (72 atoms): 1,075 s on 32 vCPUs (AMD EPYC).", "rev-vdW-DF2 single point in our DFT code, with a search for lower electronic states, 4 runs (69 to 85 atoms): 39 to 95 s each on 16 vCPUs (AMD EPYC, Intel Xeon).", "RPBE single point in our DFT code, with a search for lower electronic states, 4 runs (69 to 85 atoms): 20 to 52 s each on 16 vCPUs (AMD EPYC, Intel Xeon).", "HSE06-D3(BJ) single point in our DFT code, with a search for lower electronic states (72 atoms): 16 s on one H100.", "ωB97M-V single point in our DFT code, with a search for lower electronic states, 2 runs (69 to 72 atoms): 34 to 36 s each on one H200.", "HSE06-D3(BJ) single point in our DFT code, with a search for lower electronic states, 2 runs (69 to 85 atoms): 200 to 458 s each on 16 vCPUs (AMD EPYC, Intel Xeon).", "a run of our DFT code that needed more memory (85 atoms): 660 s on 16 vCPUs (Intel Xeon).", "ωB97M-V single point in our DFT code, with a search for lower electronic states (85 atoms): 914 s on 32 vCPUs (Intel Xeon).", "search for a molecule's low forms with the learned potential OrbMol-v2, 3 runs (3 to 16 atoms): 17 to 36 s each on 8 vCPUs (AMD EPYC).", "r²SCAN+rVV10 relaxation of a molecule in our DFT code, with the learned potential OrbMol-v2 choosing the steps, 3 runs (3 to 16 atoms): 16 to 34 s each on 16 vCPUs (AMD EPYC, Intel Xeon).", "r²SCAN+rVV10 single point of a molecule in our DFT code, with a search for lower electronic states, 6 runs (3 to 16 atoms): 38 to 96 s each on 8 vCPUs (AMD EPYC, Intel Xeon).", "rev-vdW-DF2 single point of a molecule in our DFT code, with a search for lower electronic states, 3 runs (3 to 16 atoms): 22 to 105 s each on 8 vCPUs (AMD EPYC).", "RPBE single point of a molecule in our DFT code, with a search for lower electronic states, 3 runs (3 to 16 atoms): 10 to 72 s each on 8 vCPUs (AMD EPYC).", "HSE06-D3(BJ) single point of a molecule in our DFT code, with a search for lower electronic states, 2 runs (3 to 13 atoms): 24 to 32 s each on 8 vCPUs (AMD EPYC).", "ωB97M-V single point of a molecule in our DFT code, with a search for lower electronic states, 2 runs (3 to 13 atoms): 72 to 83 s each on 8 vCPUs (AMD EPYC).", "ωB97M-V single point in our DFT code, with a search for lower electronic states (69 atoms): 724 s on 16 vCPUs (AMD EPYC).", "HSE06-D3(BJ) single point of a molecule in our DFT code, with a search for lower electronic states (16 atoms): 10 s on one H200.", "ωB97M-V single point of a molecule in our DFT code, with a search for lower electronic states (16 atoms): 26 s on one H200.", "HSE06-D3(BJ) single point in our DFT code, with a search for lower electronic states (69 atoms): 14 s on one H200.", "r²SCAN+rVV10 single point of the bulk crystal in our DFT code, with a search for lower electronic states (12 atoms): 8 s on 16 vCPUs (AMD EPYC).", "rev-vdW-DF2 single point of the bulk crystal in our DFT code, with a search for lower electronic states (12 atoms): 7 s on 16 vCPUs (AMD EPYC).", "RPBE single point of the bulk crystal in our DFT code, with a search for lower electronic states (12 atoms): 6 s on 16 vCPUs (AMD EPYC).", "HSE06-D3(BJ) single point of the bulk crystal in our DFT code, with a search for lower electronic states (12 atoms): 15 s on one H200.", "ωB97M-V single point of the bulk crystal in our DFT code, with a search for lower electronic states (12 atoms): 20 s on one H200."]}